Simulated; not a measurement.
{"formula": "CdSnSbP", "space_group": "Cc", "property": "surface energy and band edges", "of": {"face": "(1 1 0)", "terminations": ["half a plane of Sb, with Cd at 0.96 Å beneath it as cut", "half a plane of Sb, with Cd at 0.69 Å, Sb at 1.35 Å and Sn at 2.22 Å beneath it as cut"]}, "method": {"name": "r²SCAN+rVV10 on a slab, with HSE06 for the band edges that are marked so", "program": "dft", "known_error": "In our tests on ten faces, ionisation energies were on average 0.4 eV off in HSE06 and 0.8 in r²SCAN, and up to 1.1 and 1.7 too low (MgO), and seven faces' affinities 0.3 and 0.4 eV off on average, and up to 0.9 and 1.2; the surface energy is untested."}, "notes": ["The cut leaves half of one plane on each side, and a face that ends in a whole plane can have very different values.", "The cut breaks 4.7 Cd–Sb (2.81 to 2.83 Å), 2.4 Cd–P (2.57 Å) and 2.4 Sn–Sb (2.80 to 2.81 Å) bonds per nm², for the two new faces together.", "The slab's two sides differ, so its energy and stress are their means, and any pair of numbers is in the order of the terminations.", "The slab is bare and stoichiometric. A learned potential (PET-OMat) chose its cut and starting positions, from which r²SCAN+rVV10 relaxed it, with its middle held. A reconstruction may have been missed.", "The values leave out spin–orbit coupling."], "caution": "Some of these results are doubtful; see the notes after them.", "structure": {"cell": {"a": 8.801, "b": 8.81, "c": 7.432, "beta": 125.24}, "sites": [["Cd", "4a", 0, 0.1485, 0], ["Sn", "4a", 0.0355, 0.3877, 0.5012], ["Sb", "4a", 0.1457, 0.121, 0.7504], ["P", "4a", 0.1446, 0.3806, 0.251]], "relaxed_in": "r²SCAN+rVV10", "starting_structure": "a calculated one from the Open Quantum Materials Database", "slab": {"atoms": 64, "thickness_A": 22.3, "surface_cell": {"a": 7.43, "b": 11.61, "gamma": 101.7}}}, "values": {"mean_surface_energy_J_per_m2": 0.63, "ionisation_energy_eV": [4.67, 4.33], "electron_affinity_eV": [4.37, 4.03], "ionisation_energy_hse06_eV": [4.76, 4.42], "electron_affinity_hse06_eV": [4.17, 3.83], "mean_tensile_surface_stress_averaged_over_directions_N_per_m": 1.7, "outer_atoms_move_out_from_slab_middle_A": [{"Sb": -0.25}, {"Sb": -0.08}]}, "ground_state": {"method": "r²SCAN+rVV10", "program": "dft", "energy_above_hull_meV_per_atom": 20, "magnetic_order": "none"}, "notes_on_the_results": {"notes": ["Relaxing forms new Sb–P bonds of 2.67 Å.", "It moves Sb atoms by up to 1.2 Å, so the values are of a face that has rearranged, and may no longer end as it was cut.", "Another cut of this face gives 0.66 J/m², as the mean of its two sides.", "The remaining notes are on the crystal's structure and ground state.", "In r²SCAN+rVV10, a gap as narrow as this crystal's is often half the real one, or less."]}, "run_times": {"this_property": ["The learned potential PET-OMat, first guess at the structure, which DFT may not use (8 atoms): 8 s on 4 vCPUs (Intel Xeon).", "The learned potential PET-OMat, screening and relaxations of candidate slabs, 4 runs (at most 128 atoms): from 51 s (1 face) to 3.0 min (13 faces) on 16 vCPUs, summing to 6.4 min.", "r²SCAN+rVV10 single point, 36 runs: from 20 s (16 atoms, 90 k-points) to 6.6 min (64 atoms, 36 k-points, cell with vacuum) on 16 vCPUs (AMD EPYC), summing to 68 min.", "r²SCAN+rVV10 single point, 4 runs (8 atoms): from 24 s (150 k-points) to 34 s (140 k-points) on 4 vCPUs (AMD EPYC), summing to 2.0 min.", "r²SCAN+rVV10 relaxation in a fixed cell, 10 runs (cell with vacuum): from 58 s (24 atoms, 12 k-points, 6 steps) to 6.3 min (64 atoms, 18 k-points, 6 steps) on 16 vCPUs (AMD EPYC), summing to 23 min.", "HSE06 single point with band energies, 2 runs (8 atoms, 75 k-points): 61 s (bands at 4 k-points) and 77 s (bands at 5 k-points) on 16 vCPUs (Intel Xeon).", "r²SCAN+rVV10 single point with band energies (8 atoms, 75 k-points, bands at 1 k-point): 13 s on 4 vCPUs (AMD EPYC).", "r²SCAN+rVV10 single point with band energies, 3 runs (64 atoms, bands at 17 k-points, cell with vacuum): from 3.7 min (12 k-points) to 5.7 min (36 k-points) on 16 vCPUs (AMD EPYC), summing to 14 min.", "HSE06 single point (24 atoms, 12 k-points, cell with vacuum): 19 min on 16 vCPUs (AMD EPYC).", "HSE06 single point, 3 runs (48 atoms, cell with vacuum): from 35 min (6 k-points) to 74 min (8 k-points) on 32 vCPUs (AMD EPYC), summing to 2.6 h.", "Together these used 118 vCPU-hours.", "These runs were for 7 cuts of its faces together."]}}